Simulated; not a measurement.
{"formula": "RbNiPdF6", "space_group": "C2", "property": "relaxed structure and formation energy", "method": {"name": "r²SCAN+U (U = 2.4 eV on Ni)", "program": "dft", "known_error": "On oxides and halides with a U in our tests, it missed measured formation enthalpies by 0.03 eV per atom and volumes by 1% on average. Its competing phases and elements may have used any of our builds. Put on one zero, their energies agreed within 0.13 meV per atom in nine of ten, but about one magnetic run in fifty ended in another state."}, "notes": ["A learned potential took the relaxation's first steps, and DFT finished it. No distortion of lower symmetry was looked for, except any that an order of spins or orbitals brings, so the crystal may be unstable against one.", "The hull is built from a list of measured and predicted phases of these elements, in the same method. Most of those were relaxed by a learned potential and then loosely by DFT, which in a few left the potential's cell as it was.", "The energies of the metals with a U, and of O₂, F₂ and Cl₂, each have a shift that is fitted to measured formation enthalpies.", "In our tests on fluorides of Cr and Co, the method favoured the metal's higher valence by about 0.2 eV per metal atom, which bears on the energy above the hull.", "A label such as F1 counts that element's sites, in the structure's order.", "The formation energy is relative to bcc Rb, Ni's fitted energy, fcc Pd (ferromagnetic in r²SCAN, unlike the real metal; the moments lower that metal by about 10 meV per Pd atom) and F₂'s fitted energy.", "Our list of phases has no other structure of this formula, so none was compared.", "r²SCAN+U can choose the wrong magnetic order, or give one to a crystal that really has none."], "caution": "Some of these results are doubtful; see the notes after them.", "structure": {"cell": {"a": 5.421, "b": 9.144, "c": 6.179, "beta": 90.88}, "sites": [["Rb", "2a", 0, 0, 0], ["Ni", "2b", 0, 0.6672, 0.5], ["Pd", "2b", 0, 0.3309, 0.5], ["F", "4c", 0.1382, 0.4932, 0.6722], ["F", "4c", 0.1688, 0.8067, 0.6925], ["F", "4c", 0.179, 0.1801, 0.6691]], "relaxed_in": "r²SCAN+U (U = 2.4 eV on Ni)", "before_relaxation": {"source": "a calculated one from the Alexandria database", "space_group": "C2", "cell": {"a": 5.527, "b": 9.323, "c": 6.132, "beta": 90.77}, "sites": [["Rb", "2a", 0, 0, 0], ["Ni", "2b", 0, 0.6682, 0.5], ["Pd", "2b", 0, 0.332, 0.5], ["F", "4c", 0.1347, 0.4946, 0.676], ["F", "4c", 0.1696, 0.805, 0.6965], ["F", "4c", 0.1803, 0.1823, 0.6728]]}}, "values": {"formation_energy_eV_per_atom": -2.117, "energy_above_hull_meV_per_atom": 68, "band_gap_eV": 1.07, "gap_is_direct": false, "least_direct_gap_eV": 1.1, "density_g_per_cm3": 3.95, "volume_Å3_per_atom": 17.01, "magnetic_order": "ferromagnetic", "kind_of_order_is_decided_in_this_method": false, "net_moment_μB_per_formula_unit": 3.0, "dimensions_of_bonding": 3, "is_polar": true, "nearest_neighbours_Å": {"Ni–F": 1.96, "Pd–F": 1.97, "Rb–F": 2.76}, "neighbours": {"Rb": "6 F (2 at 2.76, 2 at 2.80 and 2 at 2.81 Å)", "Ni": "6 F (2 at 1.96 and 4 at 2.05 Å) [NiF₆ octahedron, angles 78 to 99°]", "Pd": "6 F (2 at 1.97, 2 at 1.98 and 2 at 2.18 Å)", "F1": "1 Pd at 1.97 Å, 1 Ni at 2.05 Å (Pd–F–Ni 100°) and 1 Rb at 2.80 Å", "F2": "1 Ni at 1.96 Å, 1 Pd at 2.18 Å (Ni–F–Pd 97°) and 1 Rb at 2.76 Å", "F3": "1 Pd at 1.98 Å, 1 Ni at 2.05 Å (Pd–F–Ni 101°) and 1 Rb at 2.81 Å"}, "shortest_distances_of_other_pairs_Å": {"Ni–Pd": 3.07}, "lowest_mixture_of_other_formulas": [{"formula": "Rb2PdF6", "space_group": "Fm-3m", "share_of_atoms": 0.5, "formation_energy_eV_per_atom": -2.354, "structure_is_from": "the Materials Project"}, {"formula": "NiF2", "space_group": "P4_2/mnm", "share_of_atoms": 0.333, "formation_energy_eV_per_atom": -2.309, "structure_is_from": "the Materials Project"}, {"formula": "PdF2", "space_group": "Pa-3", "share_of_atoms": 0.167, "formation_energy_eV_per_atom": -1.426, "structure_is_from": "the Materials Project"}], "energy_above_that_mixture_meV_per_atom": 68}, "notes_on_the_results": {"notes": ["Through its 6 F, Ni shares edges with 3 Pd. Through its 6 F, Pd shares edges with 3 Ni. That count leaves out Rb.", "The PdF₂ in the mixture lies 2 meV per atom below its usual form, which is in space group P4_2/mnm (COD 2310524).", "The magnetic order is undecided, since the lowest states are too close to rank with confidence.", "Occupations of the d shells' natural orbitals, out of 1 for each spin, with U = 2.4 eV on Ni: Ni, majority 1.00 × 5 and minority 1.00 × 3, 0.11, 0.10.", "The band gap is indirect, from Γ to the zone-boundary point k = (0, 1, 0.5). Both edges of the gap belong to the majority spin. The least direct gap within one spin lies at the zone-boundary point k = (0, 1, 0.5). Here k is in the reciprocal axes of the conventional cell.", "The crystal has moments on Pd, which has no U, and in our tests on such compounds the gap in r²SCAN+U was typically a third of HSE06's."]}, "run_times": {"relaxation_and_ground_state": ["The learned potential PET-OMat, first guess at the structure, which DFT may not use (9 atoms): 10 s on 4 vCPUs (AMD EPYC).", "r²SCAN+U single point, 17 runs: from 10 s (9 atoms, 45 k-points, light settings) to 27 s (9 atoms, 60 k-points, spin-polarised) on 4 vCPUs (Intel Xeon), summing to 5.0 min.", "r²SCAN+U single point (36 atoms, 12 k-points, spin-polarised, light settings): 15 s on 16 vCPUs (Intel Xeon).", "r²SCAN+U relaxation, 3 runs (spin-polarised): from 15 s (9 atoms, 60 k-points, 9 steps) to 18 s (18 atoms, 120 k-points, 2 steps) on 16 vCPUs (Intel Xeon), summing to 49 s.", "r²SCAN+U single point with band energies, 3 runs (9 atoms, 240 k-points, spin-polarised): from 13 s (bands at 15 k-points) to 34 s (bands at 137 k-points) on 16 vCPUs (Intel Xeon), summing to 62 s.", "Together these used 54 vCPU-minutes."]}}